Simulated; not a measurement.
{"material": "amorphous HfSiO₄", "defect": "As in place of O", "method": "These results are calculated by density functional theory, in the hybrid HSE06 unless a key names another functional. The film is modelled by 6 periodic cells, with no surface, which were chosen from 8 for a low energy, a wide gap and few dangling bonds. First the learned potential PET-MAD-S 1.6 quenched them from the melt at about 70 K/ps, with springs to keep hot anions from pairing. r²SCAN then aged each by keeping whichever of over 100 local disturbances lowered it, and r²SCAN+rVV10 relaxed it to zero stress. Plain r²SCAN then relaxed its atoms once more. Each site is a random O atom of a cell. The film only relaxes about the defect, and isn't melted or annealed with it, so an impurity that was there during growth may be bonded otherwise. Our plane-wave PAW DFT code relaxed each charge at fixed volume and spin, first in r²SCAN (500 eV) from distorted starts and from the neighbouring charges' structures, and then in HSE06 (450 eV) from the best of those, at Γ. Spin–orbit coupling and zero-point motion are left out. Charged cells have Kumagai and Oba's correction, and vertical levels that of Gake et al., both in our own code, with the film's dielectric constants from perturbation theory in r²SCAN, at Γ in one to three of its cells.", "known_error": "In our tests, mostly on vacancies, H and main-group guests in oxides and nitrides, a site's thermodynamic level in HSE06 moved by 0.05 eV in VASP at the same structures (root mean square), by 0.2 in a cell four times as large, and by 0.2 with 60% more starts, which moved a mean of six sites by 0.1. Most hardly moved, and a few by 1 eV or more. Those starts moved HSE06's vertical levels by 0.4 eV, and formation energies in both HSE06 and r²SCAN by 0.2, apart from two sites in Si₃N₄. Where we compared them, HSE06's gaps of such cells lay from about 1.5 eV under measured ones (SiO₂ and AlN) to about 1 over (Nb₂O₅), so whether a level near an edge is in a real film's gap isn't settled.", "check_against_measurements": "In HSE06, eleven vertical levels in amorphous oxides were 0.9 eV from measured absorption, photoemission and detrapping energies (root mean square), which misses our bar of 0.6, though an absorption also has the attraction that these leave out. The error in a change was 1.2 eV, against 2.1 for predicting none. HSE06's thermodynamic levels in two silicate glasses failed against redox potentials in melts: under 80% of pairs were in order, and changes were worse than predicting none. A melt compensates each charge and these cells don't, and the errors follow the defect's charge, by about 1 eV for each unit.", "definitions": "A level is the Fermi level at which two relaxed charges are equal in energy, whatever barrier lies between them. A vertical level keeps the atoms of its first charge, and has no attraction between electron and hole. Each method's edges are its own highest filled and lowest empty levels of the same cell with nothing added. They can be tail states, and they and the film's own traps can lie on the miscoordinated atoms that a fast quench leaves. U is the level at which a charge gains an electron less that at which it loses one. It is given only at sites where every carrier is on or beside the defect, so its mean needn't be the difference of the mean levels. A carrier counts as spread if under about half of it lies in a sphere of 15 atoms' volume. So small a cell can't hold a shallow, hydrogen-like state. A state with no unpaired electron is spin-restricted. Each method has its own state of each charge, which is the lowest that it found, except that one with a spread carrier has to be 0.7 eV lower to count, and one with a carrier trapped elsewhere 0.5 eV. Charges that weren't tried can be lower, as the film itself can trap further carriers. A bond is any contact within 0.45 Å of the covalent radii's sum that no third atom bridges at over 80°. Formation energies have the Fermi level at the method's own valence edge, and exchange atoms with black As and O₂ molecules. They leave out what the glass itself gained, where undoing the defect shows a gain. An atom's spin or share is that in its Voronoi cell.", "charges_tried": ["+1", "0", "−1"], "site": "6 of 6", "place_angstrom": [4.56, 1.51, 2.3], "bonds_of_the_O_that_was_there_in_r2scan": "Si at 1.60, Si at 1.61, Hf at 2.81 Å", "the_host_cells_atoms_by_number_of_bonds_in_r2scan": {"Hf": {"5": 3, "6": 12, "7": 3}, "O": {"2": 36, "3": 36}, "Si": {"4": 18}}, "structure_before_relaxing_made_from_the_r2scan_host": {"lattice_angstrom": [[11.503, -0.005, 0.246], [-0.005, 11.708, -0.087], [0.246, -0.087, 11.244]], "positions_angstrom": {"Hf1": [4.73, 9.12, 5.4], "Hf2": [11.22, 11.03, 1.56], "Hf3": [3.26, 10.63, 8.06], "Hf4": [6.1, 2.56, 10.02], "Hf5": [11.15, 4.14, 5.41], "Hf6": [0.31, 0.24, 9.45], "Hf7": [7.0, 9.18, 3.42], "Hf8": [7.96, 3.81, 1.02], "Hf9": [5.01, 0.48, 4.88], "Hf10": [8.44, 10.36, 5.98], "Hf11": [10.75, 2.57, 1.66], "Hf12": [3.76, 6.9, 3.51], "Hf13": [0.2, 5.58, 2.58], "Hf14": [6.19, 4.19, 4.73], "Hf15": [1.15, 3.53, 7.86], "Hf16": [9.31, 4.44, 9.1], "Hf17": [8.78, 1.14, 3.91], "Hf18": [2.84, 3.65, 4.81], "O19": [5.08, 11.12, 8.54], "O20": [7.39, 2.62, 5.31], "O21": [8.07, 10.08, 10.47], "O22": [9.92, 3.2, 11.4], "O23": [4.51, 2.45, 4.93], "O24": [8.38, 10.76, 4.04], "O25": [1.13, 10.72, 4.95], "O26": [1.14, 11.14, 7.56], "O27": [5.47, 7.88, 3.83], "O28": [8.85, 7.53, 6.06], "O29": [4.18, 7.17, 1.52], "O30": [2.45, 2.82, 10.64], "O31": [10.13, 10.99, 9.15], "O32": [10.37, 10.15, 6.42], "O33": [10.85, 6.95, 7.58], "O34": [1.98, 6.53, 2.33], "O35": [0.61, 4.25, 0.92], "O36": [5.68, 4.45, 6.58], "O37": [0.27, 2.0, 8.65], "O38": [9.81, 2.66, 5.28], "O39": [4.0, 8.75, 7.37], "O40": [4.64, 1.43, 10.72], "O41": [2.02, 6.72, 7.61], "O42": [6.63, 2.12, 0.71], "O43": [2.31, 2.56, 3.18], "O44": [0.53, 8.11, 9.31], "O45": [8.84, 2.58, 2.45], "O46": [6.76, 9.24, 5.72], "O47": [8.51, 5.93, 8.13], "O48": [2.34, 0.88, 1.07], "O49": [6.34, 3.58, 2.67], "O50": [1.36, 5.11, 4.4], "O51": [9.48, 10.23, 1.32], "O52": [10.56, 0.79, 2.93], "O53": [6.78, 1.02, 3.3], "O54": [6.97, 9.44, 1.51], "O55": [10.72, 6.71, 1.57], "O56": [3.85, 10.98, 6.02], "O57": [3.78, 7.14, 5.62], "O58": [7.65, 5.52, 4.67], "O59": [10.01, 5.72, 10.44], "O60": [7.64, 3.94, 10.27], "O61": [2.98, 5.41, 11.24], "O62": [4.44, 6.16, 8.07], "O63": [8.8, 0.68, 6.1], "O64": [1.87, 8.01, 0.22], "O65": [6.29, 0.24, 6.39], "O66": [1.07, 8.8, 6.71], "O67": [2.98, 0.01, 3.55], "O68": [2.47, 0.39, 9.62], "O69": [3.12, 4.03, 7.05], "O70": [11.27, 0.98, 0.4], "O71": [0.74, 10.19, 10.8], "O72": [3.01, 9.03, 3.99], "O73": [6.84, 1.36, 8.74], "O74": [4.89, 3.74, 9.03], "O75": [7.73, 10.74, 7.99], "O76": [4.26, 5.01, 4.05], "O77": [1.16, 2.95, 5.82], "O78": [8.34, 5.67, 1.42], "O79": [8.46, 7.83, 3.58], "O80": [10.28, 5.95, 4.47], "O81": [1.17, 4.69, 9.47], "O82": [10.96, 4.36, 7.49], "O83": [5.42, 10.47, 3.91], "O84": [8.8, 7.98, 0.19], "O85": [8.98, 8.61, 8.41], "O86": [11.08, 3.72, 3.33], "O87": [8.7, 2.96, 7.78], "O88": [1.09, 10.15, 2.43], "O89": [2.82, 9.36, 9.46], "Si90": [2.98, 1.28, 2.51], "Si91": [8.6, 2.3, 6.36], "Si92": [3.53, 7.18, 7.22], "Si93": [1.56, 8.88, 10.3], "Si94": [0.46, 10.25, 6.33], "Si95": [6.07, 2.03, 2.23], "Si96": [6.41, 0.03, 7.99], "Si97": [2.75, 6.85, 0.89], "Si98": [9.26, 7.24, 7.6], "Si99": [3.07, 1.34, 10.81], "Si100": [0.71, 7.64, 7.78], "Si101": [1.84, 4.31, 10.87], "Si102": [9.43, 6.55, 0.59], "Si103": [4.55, 4.57, 7.71], "Si104": [8.79, 6.67, 4.64], "Si105": [8.82, 10.08, 9.07], "Si106": [8.27, 9.43, 0.6], "Si107": [2.06, 10.32, 3.7], "As108": [4.56, 1.51, 2.3]}}, "gap_in_hse06_ev": 5.85, "gap_in_r2scan_ev": 4.68, "levels": [{"charges": "+1/0", "above_valence_edge_in_hse06_ev": 3.71, "below_conduction_edge_in_hse06_ev": 2.15, "above_valence_edge_in_r2scan_ev": 2.79}, {"charges": "0/−1", "above_valence_edge_in_hse06_ev": 3.37, "below_conduction_edge_in_hse06_ev": 2.49, "above_valence_edge_in_r2scan_ev": 2.58}, {"charges": "+1/−1", "above_valence_edge_in_hse06_ev": 3.54, "below_conduction_edge_in_hse06_ev": 2.32, "above_valence_edge_in_r2scan_ev": 2.69}], "vertical_levels": [{"from_charge": "0", "to_charge": "+1", "above_valence_edge_in_hse06_ev": 1.58, "below_conduction_edge_in_hse06_ev": 4.27}, {"from_charge": "0", "to_charge": "−1", "above_valence_edge_in_hse06_ev": 4.98, "below_conduction_edge_in_hse06_ev": 0.88}, {"from_charge": "−1", "to_charge": "0", "above_valence_edge_in_hse06_ev": 1.73, "below_conduction_edge_in_hse06_ev": 4.12}], "u_by_charge_in_hse06_ev": {"0": -0.34}, "states_in_hse06": [{"charge": "+1", "unpaired_electrons": 0, "carriers": "on or beside the defect", "lowest_of_the_charges_tried_at_fermi_levels": "below 3.54 eV", "formation_energy_in_r2scan_ev": 4.26, "correction_included_in_hse06_ev": 0.31, "bonds_of_the_added_As": "O at 1.90, Si at 2.34, Si at 2.35 Å", "new_bonds_between_anions": ["O83–As108 at 1.90 Å"], "unpaired_electrons_tried_in_either_method": [0, 2], "starts": {"HSE06": 1, "r²SCAN": 16}, "largest_force_ev_per_angstrom": 0.034, "relaxed_positions_of_atoms_that_moved_over_0.15_angstrom": {"Hf1": [4.44, 9.43, 5.16], "Hf3": [3.3, 10.78, 8.06], "Hf7": [7.12, 9.13, 3.54], "Hf9": [5.49, 0.83, 5.15], "Hf10": [8.35, 10.62, 6.06], "Hf16": [9.47, 4.39, 9.21], "Hf17": [9.0, 1.17, 3.89], "O19": [5.12, 11.1, 8.71], "O20": [7.06, 2.55, 5.58], "O21": [7.99, 9.94, 10.51], "O27": [5.33, 8.19, 3.67], "O29": [4.22, 7.03, 1.41], "O30": [2.35, 3.08, 10.07], "O31": [10.16, 10.79, 9.29], "O32": [10.25, 10.3, 6.54], "O33": [10.85, 6.81, 7.67], "O36": [5.56, 4.71, 6.42], "O38": [9.52, 2.92, 5.2], "O39": [3.83, 8.94, 7.13], "O40": [4.57, 1.8, 10.83], "O43": [2.42, 2.35, 3.38], "O46": [6.53, 9.62, 5.47], "O47": [8.54, 5.76, 8.15], "O48": [2.12, 1.58, 0.91], "O49": [6.27, 3.44, 2.65], "O51": [9.43, 10.41, 1.27], "O53": [6.97, 1.1, 3.43], "O54": [6.95, 9.72, 1.7], "O56": [4.05, 11.31, 6.07], "O57": [3.72, 7.3, 5.45], "O59": [9.79, 5.84, 10.52], "O61": [2.81, 5.54, 11.0], "O62": [4.4, 6.33, 7.95], "O63": [8.93, 0.84, 6.05], "O64": [1.99, 8.13, 0.24], "O65": [6.59, 0.24, 6.72], "O66": [0.82, 8.78, 6.65], "O67": [1.76, -0.22, 2.71], "O68": [2.5, 0.55, 9.59], "O72": [2.81, 9.21, 3.84], "O73": [7.0, 1.18, 9.13], "O74": [5.07, 3.83, 8.86], "O75": [7.77, 10.53, 8.13], "O78": [8.26, 5.62, 1.57], "O81": [0.73, 4.78, 9.41], "O83": [5.02, 11.08, 3.67], "O84": [8.69, 8.02, 0.57], "O85": [9.02, 8.41, 8.56], "O88": [0.32, 9.51, 2.72], "Si90": [2.66, 1.12, 2.39], "Si91": [8.48, 2.41, 6.4], "Si92": [3.49, 7.32, 7.06], "Si95": [6.17, 1.86, 2.19], "Si96": [6.53, -0.09, 8.31], "Si98": [9.26, 7.09, 7.66], "Si99": [3.0, 1.68, 10.65], "Si101": [1.65, 4.46, 10.68], "Si102": [9.31, 6.56, 0.73], "Si103": [4.55, 4.72, 7.64], "Si105": [8.86, 9.88, 9.18], "Si106": [8.2, 9.53, 0.72], "Si107": [1.51, 10.14, 3.59], "As108": [4.7, 0.04, 2.01]}}, {"charge": "0", "unpaired_electrons": 1, "carriers": "on or beside the defect", "formation_energy_in_r2scan_ev": 7.05, "bonds_of_the_added_As": "Si at 2.28, Si at 2.30 Å", "atoms_with_most_spin": [{"atom": "As108", "spin": 0.67}, {"atom": "O83", "spin": 0.1, "from_the_added_atom_angstrom": 2.7, "bonds": "Hf at 1.99, Hf at 2.05, Hf at 2.25 Å"}], "unpaired_electrons_tried_in_either_method": [1], "starts": {"HSE06": 1, "r²SCAN": 14}, "largest_force_ev_per_angstrom": 0.03, "relaxed_positions_of_atoms_that_moved_over_0.15_angstrom": {"Hf1": [4.5, 9.38, 5.21], "Hf2": [11.2, 10.92, 1.68], "Hf3": [3.3, 10.8, 8.03], "Hf4": [6.18, 2.75, 9.97], "Hf7": [7.04, 9.18, 3.57], "Hf9": [5.48, 0.73, 5.07], "Hf10": [8.35, 10.5, 6.08], "Hf16": [9.54, 4.4, 9.22], "Hf17": [8.93, 1.15, 3.91], "O20": [7.11, 2.5, 5.56], "O27": [5.33, 8.06, 3.74], "O28": [8.86, 7.34, 6.12], "O29": [4.2, 6.96, 1.42], "O30": [2.29, 3.16, 10.0], "O31": [10.2, 10.76, 9.3], "O32": [10.27, 10.23, 6.53], "O33": [10.85, 6.88, 7.75], "O36": [5.57, 4.65, 6.39], "O37": [0.14, 1.93, 8.63], "O38": [9.56, 2.87, 5.21], "O39": [3.84, 8.93, 7.18], "O40": [4.51, 1.96, 10.76], "O43": [2.41, 2.4, 3.32], "O47": [8.56, 5.77, 8.2], "O48": [2.01, 1.7, 0.85], "O49": [6.25, 3.47, 2.59], "O53": [6.92, 1.12, 3.34], "O54": [6.92, 9.64, 1.68], "O56": [4.0, 11.3, 6.05], "O57": [3.59, 7.28, 5.46], "O59": [9.83, 5.84, 10.55], "O61": [2.68, 5.62, 10.96], "O62": [4.43, 6.34, 7.89], "O63": [8.92, 0.79, 6.08], "O64": [2.04, 8.21, 0.28], "O65": [6.55, 0.11, 6.63], "O66": [0.89, 8.8, 6.7], "O67": [1.75, -0.14, 2.69], "O68": [2.49, 0.61, 9.56], "O70": [11.13, 0.9, 0.39], "O71": [0.87, 10.26, 10.91], "O72": [2.89, 9.32, 3.85], "O73": [6.89, 1.32, 8.93], "O74": [5.07, 3.93, 8.88], "O75": [7.82, 10.67, 8.17], "O78": [8.3, 5.62, 1.59], "O81": [0.59, 4.76, 9.38], "O83": [5.44, 10.72, 3.97], "O84": [8.67, 8.01, 0.51], "O85": [8.94, 8.46, 8.51], "O88": [0.39, 9.54, 2.73], "O89": [2.86, 9.52, 9.42], "Si90": [2.64, 1.2, 2.3], "Si92": [3.45, 7.32, 7.08], "Si93": [1.68, 8.98, 10.32], "Si95": [6.12, 1.89, 2.12], "Si96": [6.51, -0.05, 8.24], "Si98": [9.25, 7.1, 7.67], "Si99": [2.95, 1.78, 10.61], "Si101": [1.55, 4.51, 10.65], "Si102": [9.32, 6.57, 0.75], "Si103": [4.55, 4.74, 7.6], "Si105": [8.86, 9.91, 9.19], "Si106": [8.18, 9.5, 0.73], "Si107": [1.57, 10.21, 3.59], "As108": [4.61, 0.2, 1.73]}}, {"charge": "−1", "unpaired_electrons": 0, "lowest_of_the_charges_tried_at_fermi_levels": "above 3.54 eV", "formation_energy_in_r2scan_ev": 9.63, "correction_included_in_hse06_ev": -0.04, "bonds_of_the_added_As": "Si at 2.20, Si at 2.25, Hf at 2.86 Å", "unpaired_electrons_tried_in_either_method": [0], "starts": {"HSE06": 1, "r²SCAN": 9}, "largest_force_ev_per_angstrom": 0.046, "relaxed_positions_of_atoms_that_moved_over_0.15_angstrom": {"Hf1": [4.14, 9.28, 5.03], "Hf2": [11.07, 10.98, 1.6], "Hf3": [3.26, 10.78, 7.96], "Hf4": [6.16, 2.76, 9.92], "Hf5": [11.31, 4.05, 5.38], "Hf7": [7.05, 8.95, 3.71], "Hf9": [5.27, 0.52, 4.84], "Hf12": [3.79, 6.59, 3.41], "Hf14": [6.29, 4.02, 4.69], "Hf16": [9.58, 4.41, 9.29], "Hf18": [2.93, 3.51, 4.85], "O20": [7.39, 2.52, 5.48], "O21": [7.85, 9.88, 10.52], "O23": [4.66, 2.41, 4.97], "O25": [0.97, 10.74, 4.98], "O27": [5.26, 7.85, 3.86], "O28": [9.01, 7.14, 6.14], "O29": [4.22, 6.78, 1.4], "O30": [2.3, 3.18, 9.96], "O31": [10.11, 10.74, 9.35], "O32": [10.29, 10.11, 6.57], "O33": [10.81, 6.92, 7.95], "O37": [0.13, 1.91, 8.57], "O38": [9.78, 2.81, 5.26], "O39": [3.73, 8.87, 7.07], "O40": [4.5, 1.9, 10.62], "O43": [2.39, 2.42, 3.29], "O44": [0.73, 8.2, 9.42], "O46": [7.17, 9.05, 5.73], "O47": [8.54, 5.76, 8.28], "O48": [2.01, 1.73, 0.79], "O49": [6.24, 3.45, 2.59], "O50": [1.54, 4.99, 4.33], "O51": [9.27, 10.52, 1.2], "O54": [6.93, 9.48, 1.79], "O55": [10.64, 6.56, 1.67], "O56": [3.81, 11.21, 5.89], "O57": [3.29, 7.23, 5.35], "O58": [7.8, 5.28, 4.6], "O59": [9.83, 5.89, 10.58], "O61": [2.59, 5.67, 10.91], "O62": [4.45, 6.35, 7.69], "O63": [9.03, 0.78, 6.14], "O64": [2.16, 8.27, 0.3], "O65": [6.53, 0.03, 6.39], "O66": [0.92, 8.72, 6.71], "O67": [1.58, -0.07, 2.63], "O68": [2.44, 0.61, 9.49], "O70": [11.09, 0.94, 0.34], "O71": [0.9, 10.3, 10.9], "O72": [2.73, 9.38, 3.65], "O73": [6.73, 1.48, 8.6], "O74": [5.06, 4.09, 8.99], "O75": [7.78, 10.8, 8.15], "O76": [4.37, 4.86, 4.03], "O77": [1.28, 2.82, 5.88], "O78": [8.17, 5.67, 1.52], "O79": [8.53, 7.62, 3.65], "O80": [10.43, 5.81, 4.45], "O81": [0.5, 4.7, 9.41], "O82": [11.1, 4.33, 7.36], "O83": [5.55, 10.33, 4.17], "O84": [8.81, 8.09, 0.54], "O85": [8.8, 8.5, 8.43], "O86": [11.25, 3.61, 3.27], "O87": [8.87, 2.97, 7.88], "O88": [0.21, 9.6, 2.67], "O89": [2.94, 9.56, 9.43], "Si90": [2.6, 1.22, 2.26], "Si91": [8.72, 2.35, 6.45], "Si92": [3.35, 7.27, 6.98], "Si93": [1.76, 9.04, 10.35], "Si95": [6.04, 1.87, 2.11], "Si98": [9.21, 7.08, 7.73], "Si99": [2.94, 1.76, 10.55], "Si101": [1.51, 4.49, 10.64], "Si102": [9.29, 6.58, 0.77], "Si103": [4.6, 4.72, 7.6], "Si104": [8.91, 6.46, 4.68], "Si105": [8.73, 9.92, 9.19], "Si106": [8.1, 9.5, 0.74], "Si107": [1.4, 10.28, 3.49], "As108": [4.53, 0.19, 2.1]}}]}